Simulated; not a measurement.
{"subject": "A step of wet etching: the Si–Si bond of Si(OSiH₃)₃–SiH₃, attacked in water by H₂O₂, as an oxidant, with 3 further water molecules", "context": "The cluster is a free molecule that stands for one site of silicon under its native oxide, with no lattice to hold it. The etchant is met in peroxide baths. Clusters and etchants are crossed systematically, so this needn't be a workable etch, and one step's rate isn't a film's etch rate.", "cluster_smiles": "[SiH3]O[Si:1](O[SiH3])(O[SiH3])[SiH3:2]", "etchant_smiles": "[OH:3][OH:4]", "numbered_atoms": "1 is the centre, 2 leaves it, and 3 or an atom like it attacks, and parts from 4. Protons on N, O, S and halogens are free to move, so the names are of the starting forms.", "total_charge": 0, "method": {"search": "A learned potential (OrbMol-v2), with a correction for the solvent that we fitted to DFT, searched at random for the complexes, intermediates and saddles, with protons passing directly or by way of the other molecules. It kept only paths on which the named etchant breaks the named bond, though a water may bind the centre too, and which leave the cluster's other bonds whole. So an attack by another of the molecules, on another bond or on a capping group may be faster. Most of that search ran on a quicker network that we taught to copy the potential, which then refined the lowest. All structures are closed shells, so no path by way of radicals, or of the solid's own electrons and holes, was searched.", "structures_and_vibrations": "B3LYP-D4 in PySCF, in a C-PCM continuum of water with SMD's radii (but at least 2 Å for metals), then converged the lowest candidates, followed each saddle downhill to both its ends by relaxations in short steps, and gave the vibrations, by differences of its forces. Its basis is def2-SVP on H to F, and def2-TZVP on heavier atoms without the main groups' f functions, with diffuse functions on N, chalcogens and halogens. Every structure, vibration and energy here is from DFT or beyond. ", "energies": "Final energies are single points by PySCF, in the def2-TZVPD basis with density fitting, in SMD's continuum of water at 25 °C, with SMD18's radii for Br and I and at least 2 Å for each metal. Elements past Kr have def2's scalar-relativistic core potentials, and there is no other relativity, no spin–orbit coupling and no counterpoise correction. The second continuum is C-PCM, with 1.2 times the van der Waals radii (1.32 Å for H, and at least 2.4 Å for metals) and no surface tensions. The values in a vacuum are on the same structures. There most ions with two or more negative charges don't bind their last electrons, which only the basis holds in. CCSD(T) is a composite estimate of its basis limit in a vacuum, with ωB97M-V's solvation energy added: Hartree–Fock in quadruple zeta, MP2's correlation extrapolated from triple and quadruple zeta (both by PySCF), and Psi4's DLPNO-CCSD(T) less its local MP2 in triple zeta, with its normal cut-offs, but for a tight one on pairs and looser ones on triples. The bases are jun-cc-pV(n+d)Z for H, B to F and Al to Cl, cc-pwCVnZ for the d block, and aug-cc-pwCVnZ less its highest diffuse shell for the heavier p block, with core potentials from Cu on. The d block's outer cores and the heavier p block's d shells are correlated, and other cores are frozen. On 14 small reactions of ours, the local approximation was 0.014 eV (0.6% of their mean size) from canonical CCSD(T) on average, and at most 0.04 eV (3%), and bound every complex a little too weakly.", "charges_and_bond_orders": "Charges, Wiberg's bond orders (both in intrinsic atomic orbitals) and frontier levels are ωB97M-V's in SMD. Atoms are numbered by their lines in that point's own structure, and angles are in degrees.", "free_energies": "A free energy adds to each method's energy the zero-point and thermal terms of a rigid rotor and harmonic oscillator, with Grimme's free-rotor entropy for soft modes, at 1 mol/L. Each state is the lowest arrangement that was found for it, with no symmetry number or entropy of conformers, so values are for one bond. Changes of conformer and of hydrogen bonds, the moves of protons away from an intermediate's centre or within the reactants' and products' complexes, and a metal's uptake of water are all taken to be fast.", "barriers_and_rates": "The barrier is the largest rise in free energy along the path, from the separate reactants, their complex, or any intermediate that is reached before that rise's top. B3LYP-D4, with estimated thermal terms, judges which minima off the path are so reached. But where such a minimum seemed deep enough to raise the barrier, and its way in lay within about 30 kJ/mol of that top, ωB97M-V at 25 °C settles it for all methods. Every method's barrier is along the path that is lowest by ωB97M-V, which needn't be its own lowest. Rates are Eyring's, with no tunnelling or recrossing. The continuum is that of pure water at 25 °C at every temperature, which is a rough stand-in for a hot or concentrated bath, and its own entropy is counted in the energy. Bringing molecules together costs a gas's entropy here, so a barrier from the separate reactants probably grows too fast with temperature, by roughly 15 kJ/mol in 100 K, and these rates give no reliable activation energy."}, "known_errors": "These calculations missed their check against measurements, in every method. On 31 measured rates of molecules in water, ωB97M-V's barriers are 13 kJ/mol (17%) off on average, which is over a hundredfold in rate. It orders 49 of 53 clearly different pairs of molecules' rates rightly, but its differences are about as far off as the measured ones are large. Against 19 etch rates of Si, Ge and their compounds, each taken as one site's barrier, it's 27 kJ/mol (30%) off, and orders only 16 of 21 clear pairs rightly, so it doesn't predict selectivities. Its 22 activation energies are 30 kJ/mol (51%) too low on average. No molecule tested an oxidation, fluoride's attack on Si, or any bond of Si or Ge but Si–O, and nothing tested HfO₂, ZrO₂, a low-k film or any III–V compound but AlN. For Si–Si and Si–H bonds, ωB97M-V's barriers are 4 kJ/mol (5%) off on average against five etch rates of silicon, in baths with no oxidant. In our oxidations by peroxides, ωB97M-V is on average 14 kJ/mol (about 12% of the barrier) above CCSD(T) at 100 highest saddles whose O–O is over 1.7 Å, by up to 49, but on average level with it at 292 shorter ones. So a barrier with a long O–O is probably too high, and its choice between two mechanisms with unlike O–O lengths is unreliable. The products' complex is the lowest oxidised form that was found, which may lie further steps beyond the last saddle. In our own tests, three new searches in place of the one, with an earlier and less thorough way of following them up, moved 102 barriers by 4 kJ/mol (6%) on average, 13 of them by over 10, and by at most 26. Converging and vibrating the structures again in a triple-zeta basis on every atom moved 21 smaller cases' barriers by 1.2 kJ/mol (1.4%) on average, and by at most 4. The forces leave out the grid's response. Adding it, on a finer grid, moved 34 structures' free energies by 0.3 kJ/mol on average (0.4% of a typical barrier), and by at most 3.", "separate_reactants": {"about": "The zero of every level is the cluster alone at 1 mol/L, and the etchant together with its waters at 1 mol/L, each in the continuum.", "cluster": {"centre": "Si3", "centre's_charge": 1.52, "centre's_neighbours": [{"atoms": "Si3–Si4", "group": "SiH₃, which leaves", "length_ang": 2.328, "bond_order": 0.92, "charge": 0.35}, {"atoms": "Si3–O2", "group": "O(Si)", "length_ang": 1.635, "bond_order": 0.73, "charge": -1.01, "hydrogen_bonds_accepted": 0, "angle_from_the_leaving_atom": 110}, {"atoms": "Si3–O5", "group": "O(Si)", "length_ang": 1.635, "bond_order": 0.73, "charge": -1.01, "hydrogen_bonds_accepted": 0, "angle_from_the_leaving_atom": 110}, {"atoms": "Si3–O7", "group": "O(Si)", "length_ang": 1.635, "bond_order": 0.73, "charge": -1.01, "hydrogen_bonds_accepted": 0, "angle_from_the_leaving_atom": 110}], "highest_filled_eV": -10.285, "lowest_empty_eV": 0.799, "imaginary_modes_counted_as_real_per_cm": ["11i"]}, "etchant_with_its_waters": {"molecules": "H₂O₂ + 3 H₂O", "highest_filled_eV": -10.452}}, "mechanism": "oxidation in one step", "lowest_path_found": [{"point": "the reactants' complex", "molecules": "Si₅H₁₂O₃ + H₂O₂ + 3 H₂O", "free_energy_at_25_C_kJ_per_mol": {"ωB97M-V": 40.3, "PBE0-D3(BJ)": 36.8, "r²SCAN-D4": 36.1, "LC-ωPBE-D3(BJ)": 40.3, "ωB97M-V in C-PCM": 45.3}, "energy_without_thermal_terms_by_ωB97M-V_kJ_per_mol": -27.8, "centre": "Si3", "centre's_charge": 1.51, "centre's_neighbours": [{"atoms": "Si3–Si8", "group": "SiH₃, which leaves", "length_ang": 2.336, "bond_order": 0.91, "charge": 0.33}, {"atoms": "Si3–O2", "group": "O(Si)", "length_ang": 1.621, "bond_order": 0.76, "charge": -1.0, "hydrogen_bonds_accepted": 0, "angle_from_the_leaving_atom": 111}, {"atoms": "Si3–O4", "group": "O(Si)", "length_ang": 1.644, "bond_order": 0.71, "charge": -1.0, "hydrogen_bonds_accepted": 1, "angle_from_the_leaving_atom": 112}, {"atoms": "Si3–O6", "group": "O(Si)", "length_ang": 1.649, "bond_order": 0.7, "charge": -0.99, "hydrogen_bonds_accepted": 1, "angle_from_the_leaving_atom": 112}]}, {"point": "saddle 1", "what": "Between the two ends of its descents, Si3–O9 forms, Si8–O9 forms, Si3–Si8 breaks, O9–O10 breaks, H27 moves from O9 to O11, H29 moves from O13 to O12, H31 moves from O11 to O13 and H33 moves from O12 to O10.", "unstable_mode_per_cm": "490i", "that_mode_mostly_changes": ["O9–O10", "Si8–O9"], "free_energy_at_25_C_kJ_per_mol": {"ωB97M-V": 114.8, "PBE0-D3(BJ)": 98.5, "r²SCAN-D4": 58.2, "LC-ωPBE-D3(BJ)": 134.7, "ωB97M-V in C-PCM": 122.7}, "energy_without_thermal_terms_by_ωB97M-V_kJ_per_mol": 48.4, "centre": "Si3", "centre's_charge": 1.6, "centre's_neighbours": [{"atoms": "Si3–Si8", "group": "SiH₃, which leaves", "length_ang": 2.456, "bond_order": 0.64, "charge": 0.32}, {"atoms": "Si3–O2", "group": "O(Si)", "length_ang": 1.712, "bond_order": 0.57, "charge": -1.02, "hydrogen_bonds_accepted": 0, "angle_from_the_leaving_atom": 87}, {"atoms": "Si3–O4", "group": "O(Si)", "length_ang": 1.661, "bond_order": 0.67, "charge": -1.01, "hydrogen_bonds_accepted": 0, "angle_from_the_leaving_atom": 119}, {"atoms": "Si3–O6", "group": "O(Si)", "length_ang": 1.678, "bond_order": 0.66, "charge": -1.01, "hydrogen_bonds_accepted": 0, "angle_from_the_leaving_atom": 130}, {"atoms": "Si3–O9", "group": "O(O)", "length_ang": 1.737, "bond_order": 0.59, "charge": -0.56, "hydrogen_bonds_accepted": 1, "angle_from_the_leaving_atom": 71}], "other_changing_bonds": [{"atoms": "Si8–O9", "length_ang": 2.498, "bond_order": 0.19}, {"atoms": "O9–O10", "length_ang": 1.662, "bond_order": 0.74}, {"atoms": "O11–H31", "length_ang": 1.457, "bond_order": 0.23}, {"atoms": "O12–H29", "length_ang": 1.404, "bond_order": 0.26}, {"atoms": "O13–H29", "length_ang": 1.074, "bond_order": 0.57}, {"atoms": "O13–H31", "length_ang": 1.052, "bond_order": 0.6}]}, {"point": "the products' complex", "molecules": "Si₅H₁₂O₄ + 4 H₂O", "free_energy_at_25_C_kJ_per_mol": {"ωB97M-V": -512.7, "PBE0-D3(BJ)": -488.3, "r²SCAN-D4": -505.6, "LC-ωPBE-D3(BJ)": -500.4, "ωB97M-V in C-PCM": -515.6}, "energy_without_thermal_terms_by_ωB97M-V_kJ_per_mol": -579.9, "centre": "Si3", "centre's_charge": 1.94, "centre's_neighbours": [{"atoms": "Si3–Si8", "group": "SiH₃(O), which leaves", "length_ang": 3.163, "bond_order": 0, "charge": 1.04}, {"atoms": "Si3–O2", "group": "O(Si)", "length_ang": 1.629, "bond_order": 0.71, "charge": -1.0, "hydrogen_bonds_accepted": 1}, {"atoms": "Si3–O4", "group": "O(Si)", "length_ang": 1.615, "bond_order": 0.74, "charge": -1.01, "hydrogen_bonds_accepted": 0}, {"atoms": "Si3–O6", "group": "O(Si)", "length_ang": 1.627, "bond_order": 0.72, "charge": -1.0, "hydrogen_bonds_accepted": 1}, {"atoms": "Si3–O10", "group": "O(Si)", "length_ang": 1.605, "bond_order": 0.76, "charge": -1.0, "hydrogen_bonds_accepted": 0}]}], "barrier": {"at_25_C_kJ_per_mol": {"ωB97M-V": 114.8, "PBE0-D3(BJ)": 98.5, "r²SCAN-D4": 58.2, "LC-ωPBE-D3(BJ)": 134.7, "ωB97M-V in C-PCM": 122.7}, "range_over_the_methods_kJ_per_mol": 76.5, "that_range_as_percent_of_ωB97M-V's_barrier": 67, "by_ωB97M-V_it_runs": "from the separate reactants to saddle 1", "its_parts_by_ωB97M-V_kJ_per_mol": {"energy_in_a_vacuum": 31.6, "the_continuum": 16.8, "zero_point_energy": 1.5, "thermal_enthalpy": -6.1, "minus_T_times_entropy": 71.0}, "the_same_rise_by_the_structures'_B3LYP-D4_kJ_per_mol": 103.7}, "rates": [{"celsius": 25, "barrier_by_ωB97M-V_kJ_per_mol": 114.8, "log10_of_the_rate_per_second_with_1_mol_per_L_of_etchant": {"ωB97M-V": -7.3, "PBE0-D3(BJ)": -4.5, "r²SCAN-D4": 2.6, "LC-ωPBE-D3(BJ)": -10.8, "ωB97M-V in C-PCM": -8.7}, "log10_of_the_dilute_rate_constant_from_the_separate_reactants_by_ωB97M-V_L_per_mol_s": -7.3}, {"celsius": 80, "barrier_by_ωB97M-V_kJ_per_mol": 127.5, "log10_of_the_rate_per_second_with_1_mol_per_L_of_etchant": {"ωB97M-V": -6.0, "PBE0-D3(BJ)": -3.6, "r²SCAN-D4": 2.4, "LC-ωPBE-D3(BJ)": -8.9, "ωB97M-V in C-PCM": -7.2}}], "another_path": {"mechanism": "oxidation in several steps", "points": ["the reactants' complex", {"point": "saddle 2", "what": "Between the two ends of its descents, Si3–O9 forms and H27 moves from O9 to O12.", "unstable_mode_per_cm": "499i", "that_mode_mostly_changes": ["O9–H27", "O12–H27"], "free_energy_at_25_C_kJ_per_mol": {"ωB97M-V": 75.0, "PBE0-D3(BJ)": 73.8, "r²SCAN-D4": 61.4, "LC-ωPBE-D3(BJ)": 75.7, "ωB97M-V in C-PCM": 80.5}, "energy_without_thermal_terms_by_ωB97M-V_kJ_per_mol": 12.0, "note": "By ωB97M-V, with the thermal terms, it lies under a neighbouring minimum, and so is no barrier from that side.", "centre": "Si3", "centre's_charge": 1.46, "centre's_neighbours": [{"atoms": "Si3–Si8", "group": "SiH₃, which leaves", "length_ang": 2.349, "bond_order": 0.88, "charge": 0.32}, {"atoms": "Si3–O2", "group": "O(Si)", "length_ang": 1.678, "bond_order": 0.66, "charge": -0.99, "hydrogen_bonds_accepted": 1, "angle_from_the_leaving_atom": 121}, {"atoms": "Si3–O4", "group": "O(Si)", "length_ang": 1.725, "bond_order": 0.57, "charge": -1.03, "hydrogen_bonds_accepted": 0, "angle_from_the_leaving_atom": 91}, {"atoms": "Si3–O6", "group": "O(Si)", "length_ang": 1.67, "bond_order": 0.68, "charge": -1.0, "hydrogen_bonds_accepted": 0, "angle_from_the_leaving_atom": 125}, {"atoms": "Si3–O9", "group": "O(O)", "length_ang": 1.982, "bond_order": 0.37, "charge": -0.45, "hydrogen_bonds_accepted": 1, "angle_from_the_leaving_atom": 84}], "other_changing_bonds": [{"atoms": "O9–H27", "length_ang": 1.244, "bond_order": 0.39}, {"atoms": "O12–H27", "length_ang": 1.18, "bond_order": 0.45}], "other_imaginary_modes_counted_as_real_per_cm": ["90i"]}, {"point": "intermediate 1", "what": "an adduct", "molecules": "Si₅H₁₃O₅⁻ + H₃O⁺ + 2 H₂O", "free_energy_at_25_C_kJ_per_mol": {"ωB97M-V": 79.1, "PBE0-D3(BJ)": 78.5, "r²SCAN-D4": 65.5, "LC-ωPBE-D3(BJ)": 81.8, "ωB97M-V in C-PCM": 88.7}, "energy_without_thermal_terms_by_ωB97M-V_kJ_per_mol": 8.2, "centre": "Si3", "centre's_charge": 1.47, "centre's_neighbours": [{"atoms": "Si3–Si8", "group": "SiH₃, which leaves", "length_ang": 2.359, "bond_order": 0.86, "charge": 0.3}, {"atoms": "Si3–O2", "group": "O(Si)", "length_ang": 1.691, "bond_order": 0.64, "charge": -0.99, "hydrogen_bonds_accepted": 1, "angle_from_the_leaving_atom": 121}, {"atoms": "Si3–O4", "group": "O(Si)", "length_ang": 1.745, "bond_order": 0.55, "charge": -1.03, "hydrogen_bonds_accepted": 0, "angle_from_the_leaving_atom": 88}, {"atoms": "Si3–O6", "group": "O(Si)", "length_ang": 1.678, "bond_order": 0.67, "charge": -1.0, "hydrogen_bonds_accepted": 0, "angle_from_the_leaving_atom": 127}, {"atoms": "Si3–O9", "group": "O(O)", "length_ang": 1.868, "bond_order": 0.46, "charge": -0.51, "hydrogen_bonds_accepted": 1, "angle_from_the_leaving_atom": 85}]}, {"point": "saddle 3", "what": "Between the two ends of its descents, Si8–O9 forms, Si3–Si8 breaks, O9–O10 breaks, H28 moves from O11 to O12 and H33 moves from O12 to O10.", "unstable_mode_per_cm": "486i", "that_mode_mostly_changes": ["O9–O10", "Si8–O9"], "free_energy_at_25_C_kJ_per_mol": {"ωB97M-V": 123.6, "PBE0-D3(BJ)": 106.4, "r²SCAN-D4": 67.5, "LC-ωPBE-D3(BJ)": 144.8, "ωB97M-V in C-PCM": 133.1}, "energy_without_thermal_terms_by_ωB97M-V_kJ_per_mol": 49.5, "centre": "Si3", "centre's_charge": 1.59, "centre's_neighbours": [{"atoms": "Si3–Si8", "group": "SiH₃, which leaves", "length_ang": 2.465, "bond_order": 0.64, "charge": 0.33}, {"atoms": "Si3–O2", "group": "O(Si)", "length_ang": 1.678, "bond_order": 0.65, "charge": -1.0, "hydrogen_bonds_accepted": 1, "angle_from_the_leaving_atom": 113}, {"atoms": "Si3–O4", "group": "O(Si)", "length_ang": 1.682, "bond_order": 0.65, "charge": -1.0, "hydrogen_bonds_accepted": 1, "angle_from_the_leaving_atom": 140}, {"atoms": "Si3–O6", "group": "O(Si)", "length_ang": 1.702, "bond_order": 0.59, "charge": -1.02, "hydrogen_bonds_accepted": 0, "angle_from_the_leaving_atom": 86}, {"atoms": "Si3–O9", "group": "O(O)", "length_ang": 1.738, "bond_order": 0.61, "charge": -0.56, "hydrogen_bonds_accepted": 1, "angle_from_the_leaving_atom": 71}], "other_changing_bonds": [{"atoms": "Si8–O9", "length_ang": 2.505, "bond_order": 0.18}, {"atoms": "O9–O10", "length_ang": 1.671, "bond_order": 0.74}, {"atoms": "O11–H28", "length_ang": 1.035, "bond_order": 0.63}, {"atoms": "O12–H28", "length_ang": 1.525, "bond_order": 0.19}]}, "the products' complex"], "barrier_at_25_C_kJ_per_mol": {"ωB97M-V": 123.6, "PBE0-D3(BJ)": 106.4, "r²SCAN-D4": 67.5, "LC-ωPBE-D3(BJ)": 144.8, "ωB97M-V in C-PCM": 133.1}}, "net_reaction": {"about": "That bond's reaction with the neutral reagent, between separate molecules in the continuum with no explicit water, each at 1 mol/L but for water, which is pure. The path's own products may differ from these, as by taking up water. Against eight measured equilibria, ωB97M-V's net reactions are 28 kJ/mol (109%) too favourable for the four in which HF replaces a borate's OH, and 6 (47%) off on average for the rest.", "smiles": "OO + [SiH3]O[Si]([SiH3])(O[SiH3])O[SiH3] >> O + [SiH3]O[Si](O[SiH3])(O[SiH3])O[SiH3]", "free_energy_at_25_C_kJ_per_mol": {"ωB97M-V": -545.4, "PBE0-D3(BJ)": -519.8, "r²SCAN-D4": -536.3, "LC-ωPBE-D3(BJ)": -533.7, "CCSD(T)": -555.8, "ωB97M-V in C-PCM": -548.3}, "energy_without_thermal_terms_by_ωB97M-V_kJ_per_mol": -561.2}, "starts_in_the_search": 8626, "series": ["Si–SiH₃, with SiH₃ or OSiH₃ on the centre, in which what changes is the number of OSiH₃ groups on the centre", "Si(OSiH₃)₃–SiH₃ with each etchant"], "structures_ang": {"the separate cluster": ["Si -0.172 -2.527 1.183", "O -0.719 -0.987 0.946", "Si -0.663 0.333 -0.017", "Si -2.732 1.400 -0.045", "O -0.246 -0.140 -1.525", "Si 0.985 -0.308 -2.612", "O 0.492 1.341 0.549", "Si 1.853 1.470 1.474", "H -1.317 -3.462 1.093", "H 0.439 -2.609 2.529", "H 0.837 -2.865 0.150", "H -2.665 2.615 -0.897", "H -3.118 1.797 1.334", "H -3.767 0.484 -0.592", "H 2.266 0.104 -1.988", "H 0.702 0.543 -3.791", "H 1.062 -1.728 -3.026", "H 2.901 2.148 0.678", "H 2.318 0.120 1.874", "H 1.544 2.272 2.681"], "the reactants' complex": ["Si 1.387 2.687 -1.712", "O 1.502 1.044 -1.585", "Si 1.464 -0.304 -0.685", "O 1.639 0.098 0.899", "Si 2.723 0.122 2.157", "O -0.058 -0.920 -0.833", "Si -0.921 -2.251 -0.323", "Si 3.090 -1.823 -1.396", "O -2.324 1.663 -0.845", "O -1.795 0.998 -2.006", "O -4.244 0.049 0.045", "O -2.964 -0.284 2.438", "O -0.950 1.366 1.585", "H 0.515 3.220 -0.641", "H 2.743 3.270 -1.589", "H 0.823 3.008 -3.042", "H 3.733 -0.941 1.941", "H 1.966 -0.123 3.404", "H 3.382 1.446 2.207", "H -2.283 -2.124 -0.880", "H -0.959 -2.280 1.156", "H -0.259 -3.474 -0.833", "H 4.437 -1.216 -1.244", "H 3.014 -3.060 -0.577", "H 2.856 -2.161 -2.822", "H -1.162 0.350 -1.623", "H -3.089 1.071 -0.572", "H -3.836 -0.167 0.923", "H -1.317 1.514 0.685", "H -2.624 -1.180 2.581", "H -4.229 -0.785 -0.450", "H -0.094 0.927 1.434", "H -2.169 0.259 2.202"], "saddle 1": ["Si 1.234 -3.089 1.430", "O 1.532 -1.603 0.821", "Si 0.842 -0.086 0.426", "O -0.572 -0.583 -0.291", "Si -1.075 -1.590 -1.480", "O 1.981 0.264 -0.755", "Si 3.129 -0.662 -1.485", "Si 0.860 0.399 2.834", "O 0.446 1.587 0.676", "O 0.332 2.531 -0.686", "O -2.143 1.984 1.458", "O -1.665 1.808 -2.268", "O -3.472 1.488 -0.609", "H 2.043 -3.301 2.657", "H 1.613 -4.120 0.430", "H -0.201 -3.260 1.771", "H -0.441 -1.243 -2.776", "H -0.733 -2.999 -1.154", "H -2.547 -1.466 -1.597", "H 2.547 -1.905 -2.052", "H 3.694 0.147 -2.593", "H 4.223 -1.019 -0.549", "H 0.327 -0.821 3.513", "H 0.181 1.562 3.461", "H 2.305 0.492 3.194", "H 1.156 2.213 -1.103", "H -1.190 1.882 1.198", "H -2.243 2.904 1.748", "H -2.733 1.611 -1.379", "H -1.831 2.570 -2.845", "H -2.961 1.686 0.289", "H -3.752 0.556 -0.599", "H -0.886 2.067 -1.685"], "the products' complex": ["Si -0.602 -0.397 -3.374", "O -0.105 -0.198 -1.799", "Si -0.447 0.753 -0.521", "O -1.448 1.919 -1.018", "Si -2.557 3.101 -0.709", "O -1.151 -0.142 0.641", "Si -2.490 -1.092 0.894", "Si 1.829 2.516 0.790", "O 1.905 -2.088 -0.802", "O 0.925 1.343 0.067", "O 3.218 -0.652 1.159", "O 0.411 -3.278 1.206", "O 0.902 -0.965 2.651", "H -2.070 -0.595 -3.407", "H 0.095 -1.592 -3.893", "H -0.237 0.802 -4.163", "H -1.879 4.417 -0.746", "H -3.600 3.037 -1.757", "H -3.159 2.879 0.626", "H -2.513 -2.192 -0.096", "H -2.397 -1.624 2.269", "H -3.706 -0.258 0.743", "H 1.958 2.220 2.233", "H 1.151 3.823 0.608", "H 3.161 2.547 0.148", "H 1.281 -1.487 -1.249", "H 3.945 -1.210 1.473", "H 1.761 -0.785 2.198", "H 2.829 -1.146 0.395", "H 0.812 -4.063 1.609", "H 1.349 -2.588 -0.158", "H 0.579 -2.542 1.844", "H 0.248 -0.463 2.136"], "saddle 2": ["Si -1.632 0.899 -1.315", "O -0.335 0.024 -0.791", "Si 0.077 -0.942 0.517", "O -0.042 -2.452 -0.307", "Si -0.238 -2.900 -1.868", "O -1.211 -1.222 1.542", "Si -2.305 -2.457 1.640", "Si 2.329 -1.366 1.037", "O 0.336 0.686 1.618", "O -0.903 1.405 1.886", "O 0.101 4.541 0.400", "O 1.697 2.440 0.645", "O 2.002 1.339 -1.760", "H -1.396 2.348 -1.111", "H -1.795 0.645 -2.767", "H -2.860 0.483 -0.599", "H -0.227 -4.383 -1.929", "H 0.859 -2.378 -2.724", "H -1.529 -2.413 -2.420", "H -3.025 -2.646 0.358", "H -1.645 -3.725 2.031", "H -3.278 -2.070 2.689", "H 3.043 -1.763 -0.208", "H 2.372 -2.529 1.966", "H 3.097 -0.259 1.666", "H -1.478 0.650 2.128", "H 1.038 1.587 1.126", "H -0.640 4.290 -0.175", "H 1.261 0.718 -1.607", "H 1.918 2.114 -0.276", "H 0.507 5.306 -0.037", "H 2.784 0.780 -1.890", "H 1.118 3.251 0.533"], "intermediate 1": ["Si -1.708 0.923 -1.201", "O -0.393 0.038 -0.750", "Si 0.071 -0.909 0.572", "O -0.037 -2.421 -0.292", "Si -0.200 -2.812 -1.869", "O -1.224 -1.266 1.577", "Si -2.326 -2.493 1.562", "Si 2.344 -1.387 0.987", "O 0.368 0.598 1.635", "O -0.849 1.359 1.933", "O 0.198 4.481 0.475", "O 1.760 2.425 0.575", "O 1.884 1.351 -1.779", "H -2.908 0.506 -0.439", "H -1.464 2.371 -0.996", "H -1.939 0.688 -2.647", "H -0.121 -4.290 -1.993", "H 0.879 -2.213 -2.700", "H -1.506 -2.367 -2.423", "H -3.016 -2.597 0.254", "H -1.697 -3.793 1.894", "H -3.329 -2.166 2.605", "H 3.019 -1.720 -0.299", "H 2.416 -2.607 1.842", "H 3.166 -0.340 1.653", "H -1.439 0.631 2.217", "H 1.206 1.674 1.047", "H 0.575 5.241 0.003", "H 2.657 0.790 -1.951", "H 1.908 2.083 -0.373", "H -0.598 4.242 -0.030", "H 1.143 0.732 -1.606", "H 1.162 3.250 0.515"], "saddle 3": ["Si 0.654 0.467 2.235", "O -0.010 -0.265 0.906", "Si 0.441 -0.306 -0.709", "O 1.769 0.719 -0.839", "Si 3.394 0.483 -0.964", "O 1.355 -1.739 -0.776", "Si 1.614 -3.062 0.160", "Si -1.180 -1.473 -2.153", "O -0.621 0.861 -1.438", "O -0.269 2.479 -1.216", "O -2.948 1.217 -0.213", "O -1.885 3.303 0.755", "O -2.734 -0.829 1.307", "H 2.076 0.081 2.385", "H 0.557 1.941 2.119", "H -0.120 0.008 3.410", "H 3.737 -0.190 -2.240", "H 4.026 1.824 -0.937", "H 3.918 -0.320 0.167", "H 2.293 -2.688 1.427", "H 0.335 -3.737 0.496", "H 2.477 -4.000 -0.597", "H -2.545 -0.943 -2.412", "H -0.504 -1.628 -3.471", "H -1.355 -2.841 -1.581", "H 0.695 2.353 -1.104", "H -2.138 1.023 -0.784", "H -2.655 2.065 0.304", "H -2.986 -0.732 2.239", "H -1.519 3.201 1.647", "H -2.983 0.435 0.455", "H -1.752 -0.809 1.293", "H -1.135 3.102 0.130"]}, "run_times": ["search by a learned potential (OrbMol-v2) plus a model of solvation (33 atoms): 736 s on 32 vCPUs (AMD EPYC).", "convergence of saddles, with the descents to their ends, by B3LYP-D4 in C-PCM water, in PySCF, 4 runs (33 atoms): 751 to 1,625 s each on 16 vCPUs (AMD EPYC, Intel Xeon).", "relaxation of the lowest candidates by B3LYP-D4 in C-PCM water, in PySCF, 3 runs (33 atoms): 628 to 886 s each on 16 vCPUs (AMD EPYC, Intel Xeon).", "vibrations by B3LYP-D4 in C-PCM water, in PySCF, 6 runs (33 atoms): 1,043 to 1,435 s each on 32 vCPUs (AMD EPYC, Intel Xeon).", "search by a learned potential (OrbMol-v2) plus a model of solvation, 3 runs (13 to 21 atoms): 121 to 227 s each on 16 vCPUs (AMD EPYC, Intel Xeon).", "relaxation of the lowest candidates by B3LYP-D4 in C-PCM water, in PySCF, 2 runs (20 to 21 atoms): 324 to 409 s each on 8 vCPUs (AMD EPYC).", "vibrations by B3LYP-D4 in C-PCM water, in PySCF, 2 runs (20 to 21 atoms): 345 to 614 s each on 16 vCPUs (AMD EPYC).", "relaxation of the lowest candidates by B3LYP-D4 in C-PCM water, in PySCF, 3 runs (3 to 13 atoms): 17 to 130 s each on 4 vCPUs (AMD EPYC).", "vibrations by B3LYP-D4 in C-PCM water, in PySCF, 3 runs (3 to 13 atoms): 7 to 184 s each on 4 vCPUs (AMD EPYC, Intel Xeon).", "search by a learned potential (OrbMol-v2) plus a model of solvation, 2 runs (3 to 4 atoms): 10 to 60 s each on 4 vCPUs (AMD EPYC).", "def2-TZVPD single points in PySCF, in four functionals in SMD water, and in ωB97M-V also in C-PCM and a vacuum, 6 runs (33 atoms): 705 to 1,277 s each on 8 vCPUs (AMD EPYC, Intel Xeon).", "def2-TZVPD single points in PySCF, in four functionals in SMD water, and in ωB97M-V also in C-PCM and a vacuum, 5 runs (3 to 21 atoms): 18 to 406 s each on 4 vCPUs (AMD EPYC, Intel Xeon)."]}